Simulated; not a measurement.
{"formula": "W4FeIr5", "space_group": "P4/mmm", "property": "plasma frequency and Fermi velocity", "method": {"name": "r²SCAN", "program": "The DFT code and BoltzTraP2 26.3.1", "known_error": "In our tests on 28 metals, its plasma frequencies missed the measured ones by 13% in the median and were mostly too high, most of all in the magnets Fe and FeSn, at 1.7 and 2.6 times the measured."}, "notes": ["BoltzTraP2 interpolated the bands from 1200 irreducible k-points. The sums over the Fermi surface are at 300 K, without spin–orbit coupling. The plasma frequency is Drude's, unscreened. All electrons are taken to have one mean free path λ, which isn't calculated. Correlations that make electrons heavier are left out.", "These are the figures of the magnetic order that is given, and can change much with that order.", "The remaining notes are on the crystal's structure and ground state.", "r²SCAN puts the magnetic metals Cr, Fe and Co too low in energy beside many of their compounds, so one that has been made can seem unstable, most of all where that element is among its competing phases.", "r²SCAN can give a metal moments that are too large, or that the real one lacks, and can choose the wrong order."], "values": {"plasma_frequency_eV": 5.19, "rms_fermi_velocity_1e5_m_per_s": 5.95, "resistivity_times_mean_free_path_1e-16_ohm_m2": 12.0, "lowest_plasma_frequency_eV": 3.56, "highest_plasma_frequency_eV": 5.83, "resistivity_times_mean_free_path_along_best_axis_1e-16_ohm_m2": 9.84, "resistivity_times_mean_free_path_along_worst_axis_1e-16_ohm_m2": 21.2}, "structure": {"cell": {"a": 2.768, "c": 19.016}, "sites": [["W", "2g", 0, 0, 0.1924], ["W", "2g", 0, 0, 0.3974], ["Fe", "1a", 0, 0, 0], ["Ir", "1d", 0.5, 0.5, 0.5], ["Ir", "2h", 0.5, 0.5, 0.092], ["Ir", "2h", 0.5, 0.5, 0.2948]], "relaxed_in": "r²SCAN", "starting_structure": "a calculated one from the Alexandria database"}, "ground_state": {"method": "r²SCAN", "program": "dft", "energy_above_hull_meV_per_atom": 31, "magnetic_order": "antiferromagnetic"}, "notes_on_the_results": {"notes": ["The plasma frequency is 5.83 eV in the ab plane and 3.56 along c, with a root mean square of 5.19. On their own k-mesh, these sums have 0.42 states per eV and atom at the Fermi level.", "The resistivity times λ is 9.84 × 10⁻¹⁶ Ω m² in the ab plane and 21.2 along c, with a harmonic mean of 12.0."]}, "run_times": {"this_property": ["r²SCAN single point with band energies, 18 runs (20 atoms, 324 k-points, spin-polarised): from 29 s (bands at 44 k-points) to 2.2 min (bands at 160 k-points) on 16 vCPUs, summing to 20 min.", "BoltzTraP2, band interpolation and Boltzmann transport, 5 runs (20 atoms, 44 bands): from 10 s (44 irreducible k-points) to 25 s (1,200 irreducible k-points) on 4 vCPUs (Intel Xeon), summing to 78 s.", "Together these used 5.5 vCPU-hours."]}}